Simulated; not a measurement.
{"formula": "BaSnS2", "space_group": "P2_1/c", "property": "orbital make-up of the electronic states", "method": {"name": "r²SCAN+rVV10, with Löwdin's projections of the states", "program": "our DFT code", "known_error": "In our tests on 61 crystals, our DFT code and VASP agreed within 0.05 eV on a centre and 1 point on a share nine times in ten, but another choice of orbitals often changes a share by 10 to 60% of itself, and typically moves a centre by 0.1 eV, or by 0.3 for an early metal's d and 0.7 for a metal's p."}, "notes": ["Our DFT code projects the states on free atoms' orbitals, made orthogonal by Löwdin's method, and our own script averages over energy, so counts and shares are approximate.", "A shell's centre is the mean energy of the middle 80% of its filled states, over all its element's atoms, and its marks are the means around their 10% and 90% points. Its count includes its share of the bonds, so a formally empty shell has one too.", "Energies are from the valence-band top, and states are counted down to −17 eV. A shell may have gaps between its marks, so its centre is a mean and needn't be a level. Weight in a distant band can pull a mark far out, and the centre too.", "The shares of the highest filled and the lowest empty state are means over any states that are degenerate with them. Those within 0.3 eV can differ, since a flatter band nearby can outweigh that state.", "The rest of the states lies in shells that aren't named, such as most elements' outer s, or in no orbital, as between the atoms. Most metals' empty p shells aren't projected on, so their neighbours' counts and shares take in part of that weight.", "The empty d shell of Ba is projected on for the shares, and not for the counts.", "The d shell of Ba is wide enough to take in part of the neighbours' states, so its weight in the filled states can be too high.", "These states are calculated without spin–orbit coupling, which would split Ba 5p and Sn 5p.", "The remaining notes are on the crystal's structure and ground state.", "The gap in r²SCAN+rVV10 is typically 20 to 30% too narrow, by our tests."], "values": {"filled_shells": {"Ba 5p": {"electrons_per_atom": 6.0, "centre_eV": -12.46, "lower_mark_eV": -13.3, "upper_mark_eV": -11.4}, "Sn 5s": {"electrons_per_atom": 1.7, "centre_eV": -5.44, "lower_mark_eV": -10.2, "upper_mark_eV": -0.6}, "Sn 5p": {"electrons_per_atom": 2.0, "centre_eV": null, "lower_mark_eV": null, "upper_mark_eV": -0.6}, "S 3p": {"electrons_per_atom": 5.0, "centre_eV": -2.17, "lower_mark_eV": -4.6, "upper_mark_eV": -0.9}}, "shares_within_0.3_eV_of_the_valence_band_top_percent": {"S 3p": 49, "Sn 5p": 23, "Sn 5s": 20, "Ba 5d": 5, "the rest": 2}, "shares_within_0.3_eV_of_the_conduction_band_bottom_percent": {"Sn 5p": 55, "Ba 5d": 18, "S 3p": 9, "Sn 5s": 3, "the rest": 15}, "shares_of_the_highest_filled_state_percent": {"S 3p": 47, "Sn 5p": 25, "Sn 5s": 25, "Ba 5d": 1, "the rest": 2}, "shares_of_the_lowest_empty_state_percent": {"Sn 5p": 58, "Ba 5d": 16, "S 3p": 9, "Sn 5s": 2, "the rest": 15}}, "structure": {"cell": {"a": 6.102, "b": 12.155, "c": 6.262, "beta": 97.26}, "sites": [["Ba", "4e", 0.063, 0.1188, 0.2594], ["Sn", "4e", 0.4527, 0.6317, 0.6979], ["S", "4e", 0.1311, 0.125, 0.7669], ["S", "4e", 0.4221, 0.6605, 0.1061]], "relaxed_in": "r²SCAN+rVV10", "starting_structure": "a measured one from the Crystallography Open Database"}, "ground_state": {"method": "r²SCAN+rVV10", "program": "our DFT code", "energy_above_hull_meV_per_atom": 0, "magnetic_order": "none"}, "notes_on_the_results": {"notes": ["Part of Sn 5p lies far down, among the s bands, which pull its lower mark down to −12.3 eV, and can pull its centre too, which comes out at −3.52 eV, so neither is given as a value.", "The highest energy at which Ba 5p holds most of the states is −12.12 eV, with no empty range between that and the next filled states."]}, "run_times": {"this_property": ["Our DFT code, r²SCAN+rVV10 single point with density of states, 2 runs (16 atoms, 48 k-points, 405-point k-mesh for the density of states): 38 to 42 s each on 16 vCPUs (AMD EPYC).", "Of these, the runs added for the analysis of the shells (methods run: r²SCAN+rVV10) used 11 vCPU-minutes.", "Of these, the runs added for the analysis of the band edges (methods run: r²SCAN+rVV10) used 10 vCPU-minutes.", "A calculation may also rest on runs that weren't added for it."]}}